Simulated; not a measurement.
{"step": "Ni(cyclo[C(CHCH3)CHCHCHCH])* → Ni* + cyclo[C(CHCH3)CHCHCHCH]*", "covered_by": "I*, 2 in the cell, or 2.1 a nm²", "face": "NiAl(110)", "about": "Part of a network of reactions for the thermal atomic layer deposition of NiAl on itself. The slab was cut from the crystal at rev-vdW-DF2's lattice (a = 2.881 Å), and is 6.2 Å thick, with its lowest 50% of atoms held and Al and Ni outermost. In rev-vdW-DF2 it had the lowest surface energy of 8 endings of 5 low-index faces that aren't polar, each in its smallest cell, at chemical potentials midway between those of the film's equilibria with its two neighbouring solids. In rev-vdW-DF2's tests of this slab with Cl, CO and an adatom, a finer k-mesh than the energies' moved an energy of adsorption by up to 0.02 eV (1.2%), a wider cell (where the site was the same) by 0.01 eV (1.1%), and more held layers by 0.04 eV (2.9%), where the percentages are of those energies' mean size.", "method": "Plane-wave PAW DFT in our DFT code. rev-vdW-DF2 made the structures and vibrations, from starts that learned potentials proposed, and r²SCAN+rVV10, optB88-vdW and RPBE are single points on those structures. optB88-vdW is close kin to rev-vdW-DF2, so their agreement shows little. RPBE has no dispersion, so it binds large fragments too weakly, to the slab and to each other. A star marks what is adsorbed. Energies are electronic, with no zero-point energy unless they say so. PET-MAD ran with D3 dispersion. The slab is Al32Ni32, with its lowest 32 atoms held, in a cell of 0.94 nm² by 25 Å, with a dipole correction. Its k-mesh is 2×2 shifted for structures and 3×3 for energies, which are extrapolated from a Gaussian smearing of 0.2 eV. Each energy had a search for lower electronic states. rev-vdW-DF2's also tested for a magnet, and the other methods have spin only where it found one. In a bond or a structure the slab's atoms are marked (s) and the layer's (l), and z is from the slab's highest atom under the layer alone. Atoms count as bonded within 1.22 times the sum of their covalent radii plus 0.1 Å, and hollows of different stacking aren't told apart. Wavenumbers are with the slab held still, so by the reduced mass the stretch of a bond to one of its atoms is too low, by up to about half where that atom is much the lighter. The layer is held still too, so the stretch of a heavy atom's bond to one of its light atoms can be several times too low. The layer's copies are spectators, and whatever the equation names is added to them. Every structure has that same count, which stay whole on the slab but are arranged anew, and its energy is taken against the layer alone, as its own search arranged it, which needn't be the lowest way. What is added can squeeze the spectators into the rest of a small cell, which can cost more than on a wide face at this coverage. Only a metal atom that is added, bare or in a complex, may bond to spectators, and not if one of its ligands is their like. Any other bond to one counts as another species, and so as another step. Whether such a layer would form, or last at a process's temperature, isn't tested here. Each reactant and product is at its lowest found, in a cell of its own with the whole layer.", "the_layer_alone_in_rev-vdW-DF2": {"copies_by_their_bonds": {"I to 2 Al and 2 Ni": 2}}, "search": "The learned potential PET-MAD began 64 scans, tried tops in 160 further arrangements of the spectators, and refined the lowest. DFT tried 2 of its lowest paths, and a lower one may exist. Moves between sites, of the spectators too, are taken to be faster than the step.", "known_errors": ["Against 15 barriers of small molecules on Ru, Rh, Ir and NiAl, derived from measurements (three are those of functionals that match molecular beams, one of them RPBE), the mean absolute error was 0.41 eV (46% of the mean size) in rev-vdW-DF2, 0.50 (55%) in r²SCAN+rVV10, 0.35 (39%) in optB88-vdW and 0.16 (18%) in RPBE. On average rev-vdW-DF2 put the 7 from the gas 0.56 eV (77%) too low, the 5 splittings on the surface 0.29 eV (31%) too low and the 3 recombinations 0.28 eV (22%) too high. In rev-vdW-DF2, 29 differences between them of over 0.2 eV (0.87 on average) were 58% off, and 86% had the right sign. So rev-vdW-DF2 missed our pass mark (0.2 eV and 25%, with differences under 50% off and 85% right in sign). RPBE met it. Trends between faces are barely tested. No measured case had a halogen, a precursor or a large ligand, or was on Mo or a silicide.", "In all 26 whole reactions that were checked against tabulated enthalpies (of metal halides, carbonyls and RuO₄), all four methods put the way from the gaseous precursor to the film too far uphill, by a mean 1.6 to 1.9 eV a molecule (47% to 57% of the mean size). Their spread doesn't show this error, and how it's shared among the steps is unknown.", "That check is of clean faces. Among spectators only two values were checked, water's binding among O on Ru and CO's barrier to burning among O on Rh (with 0.44 of a layer, against the measured 0.5), and the mean absolute error was 0.18 eV (20% of the mean size) in rev-vdW-DF2, 0.33 (37%) in r²SCAN+rVV10, 0.18 (21%) in optB88-vdW and 0.27 (30%) in RPBE. These are too few for a pass.", "A lower arrangement may exist. A fragment that is no step's reactant has seldom had such a start.", "Of 161 random states and tops on covered faces, a search twice as long from another seed found one lower by over 0.1 eV for 29 (18%), by 1.12 eV at most, and only a higher one for 25. It found one for 1 of the 2 that had none.", "In 14 random cases with no spin in the narrower cells, VASP's r²SCAN+rVV10 gave the saddles' heights over their two ends within 0.008 eV of this program's on average (1.0% of their mean size), and 0.04 eV at worst."], "outcome": "On the lowest proposed path DFT couldn't converge this step's saddle, so the barrier is only an estimate, which may be too high or too low. The top is no stationary point: DFT relaxed it with its reacting coordinates held where PET-MAD's path was highest, and with springs on any other bond within the adsorbate that was about to part. ", "top_above_the_reactants_eV": {"clean": {"rev-vdW-DF2": 1.35, "r²SCAN+rVV10": 1.43, "optB88-vdW": 1.43, "RPBE": 1.69}}, "top_above_the_products_eV": {"clean": {"rev-vdW-DF2": 0.31, "r²SCAN+rVV10": 0.34, "optB88-vdW": 0.32, "RPBE": 0.31}}, "reaction_energy_eV": {"covered": {"rev-vdW-DF2": 0.66, "r²SCAN+rVV10": 0.69, "optB88-vdW": 0.75, "RPBE": 1.01, "range": "0.35 eV, 45% of their mean size (0.09 eV without RPBE)", "signs": "agree"}, "clean": {"rev-vdW-DF2": 1.04, "r²SCAN+rVV10": 1.09, "optB88-vdW": 1.11, "RPBE": 1.38}}, "in_rev-vdW-DF2": {"apart": {"Ni(cyclo[C(CHCH3)CHCHCHCH])*": "Ni to 2 Al and 2 Ni; C to 1 Al", "Ni*": "Ni to 2 Al and 2 Ni; Ni to a spectator's I (×2)", "cyclo[C(CHCH3)CHCHCHCH]*": "C to 1 Al (×2); C to 1 Ni (×2); C to 1 Al and 1 Ni"}, "at_the_top": {"bonds_to_the_slab_Å": {"Ni1–Ni(s)": [2.31, 2.34], "Ni1–Al(s)": [2.39, 2.52], "C6–Ni(s)": [2.14], "C8–Ni(s)": [2.14], "C9–Al(s)": [2.46], "C13–Ni(s)": [2.21], "C15–Ni(s)": [2.09]}, "own_bonds_Å": {"C2–C6": 1.51, "C6–C8": 1.42, "C8–C9": 1.46, "C9–C11": 1.4, "C11–C13": 1.44, "C8–C15": 1.47, "C13–C15": 1.44}, "bader_charge_e": -1.29, "bader_charges_e": {"Ni1": -0.61, "C2": 0.04, "C6": -0.12, "C8": -0.1, "C9": -0.24, "C11": -0.09, "C13": -0.15, "C15": -0.22}, "work_function_eV": {"the_layer_alone": 4.53, "with_it": 3.9}, "wavenumbers_cm-1": "49 77 104 131 136 168 181 198 214 227 263 277 363 445 564 600 631 712 767 781 827 844 867 894 964 986 1019 1026 1031 1071 1172 1239 1268 1316 1349 1358 1384 1422 1436 1460 2914 2972 2982 2989 3007 3047 3127 3128", "to_the_nearest_spectators_Å": ["H14–I(l) 2.77", "H16–I(l) 2.89"]}}, "run_times": ["a search for a fragment's layers with the learned potential PET-MAD (74 atoms): 964 s on 16 vCPUs (AMD EPYC).", "anneals by molecular dynamics, and relaxations with a learned potential, and not DFT (66 atoms): 77 s on one shared H100.", "relaxations with a learned potential, and not DFT (66 atoms): 1 s on one shared H100.", "rev-vdW-DF2 relaxation of a slab in our DFT code, 5 runs (66 atoms): 34 to 162 s each on 16 vCPUs (AMD EPYC, Intel Xeon).", "rev-vdW-DF2 single point on a slab in our DFT code, with a search for lower electronic states, 4 runs (66 to 82 atoms): 48 to 293 s each on 16 vCPUs (AMD EPYC, Intel Xeon).", "a search for a fragment's poses with the learned potential PET-MAD (80 atoms): 889 s on 16 vCPUs (AMD EPYC).", "a search for a step's saddles with the learned potential PET-MAD, 2 runs (80 to 82 atoms): 2,545 to 4,486 s each on 16 vCPUs (AMD EPYC, Intel Xeon).", "a search for a fragment's poses among spectators with the learned potential PET-MAD (82 atoms): 331 s on 16 vCPUs (Intel Xeon).", "rev-vdW-DF2 search for a saddle and its ends in our DFT code, with the learned potential PET-MAD choosing the steps (82 atoms): 2,484 s on 16 vCPUs (AMD EPYC).", "r²SCAN+rVV10 single point on a slab in our DFT code, with a search for lower electronic states, 2 runs (66 to 82 atoms): 127 to 324 s each on 16 vCPUs (AMD EPYC, Intel Xeon).", "optB88-vdW single point on a slab in our DFT code, with a search for lower electronic states, 2 runs (66 to 82 atoms): 64 to 121 s each on 16 vCPUs (AMD EPYC, Intel Xeon).", "RPBE single point on a slab in our DFT code, with a search for lower electronic states, 2 runs (66 to 82 atoms): 35 to 132 s each on 16 vCPUs (AMD EPYC, Intel Xeon).", "rev-vdW-DF2 force constants of an adsorbate by finite differences in our DFT code, 3 runs (82 atoms): 444 to 556 s each on 16 vCPUs (AMD EPYC, Intel Xeon)."]}